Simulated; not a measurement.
{"formula": "FeCO3", "space_group": "R-3c", "property": "how the gap and the moments change with volume and pressure", "method": {"name": "a calculation under pressure, starting from the crystal as relaxed in r²SCAN", "program": "our DFT code", "run_in": "r²SCAN", "as_run": ["Our DFT code calculated the response to pressure, in r²SCAN."], "in_general": "The crystal is held at 2% less and more volume, or 1% if its gap is narrow, with its shape and atoms relaxed, in the ground state's own method and magnetic order. The gap is that method's own, and not a hybrid's. No slope counts where the two sides differ widely, as when another band edge or spin state takes over. Our DFT code or VASP gives each cell's forces, stress, moments and levels. Our DFT code relaxes the atoms, and our own scripts do so for VASP, whose stress they correct for its cutoff. They also choose the cells and take differences."}, "values": {"gap's_slope_with_the_logarithm_of_the_volume_in_eV": 1.88, "gap's_slope_with_pressure_in_meV_per_GPa": -15.7, "least_direct_gap's_slope_with_the_logarithm_of_the_volume_in_eV": 1.66, "growth_of_the_moments_for_1%_more_volume_in_%": 0.09, "bulk_modulus_under_hydrostatic_pressure_in_GPa": 120}, "structure": {"cell": {"a": 4.679, "c": 15.269}, "sites": [["Fe", "6b", 0, 0, 0], ["C", "6a", 0, 0, 0.25], ["O", "18e", 0.2749, 0, 0.25]], "relaxed_in": "r²SCAN", "starting_structure": "a measured one from the Crystallography Open Database"}, "notes_on_the_results": {"notes": ["Our DFT code calculated the response to pressure, in r²SCAN.", "Under pressure: with 2% less and more volume (steps of 0.02 in ln V), and the shape and atoms relaxed, in the same magnetic order, the pressure changes by +2.51 and −2.28 GPa, which is a bulk modulus of 120 GPa. Each 1% of volume changes a by 0.19% and c by 0.58%.", "The r²SCAN gap changes by −39 meV when squeezed and by +36 meV when stretched, so dE/d ln V is 1.88 eV and dE/dP is −15.7 meV per GPa.", "The least direct gap changes by −34 meV when squeezed and by +32 meV when stretched, so its dE/d ln V is 1.66 eV and its dE/dP is −13.8 meV per GPa.", "The integral of the spin density's size, which is 0.77 μB per atom, changes by −0.20% when squeezed and by +0.18% when stretched, so d ln m/d ln V is 0.09."]}, "run_times": {"this_calculation": ["Our DFT code, r²SCAN relaxation in a fixed cell, 7 runs (20 atoms, 200 k-points, spin-polarised): from 2.0 min (2 steps) to 6.3 min (5 steps) on 16 vCPUs, summing to 24 min.", "Our DFT code, r²SCAN single point, 3 runs (10 atoms, spin-polarised): from 20 s (400 k-points) to 23 s (384 k-points) on 16 vCPUs (AMD EPYC), summing to 64 s.", "Our DFT code, r²SCAN single point with band energies, 3 runs (10 atoms, spin-polarised): from 22 s to 25 s (both of those: 400 k-points, bands at 156 k-points) on 16 vCPUs (AMD EPYC), summing to 70 s.", "Together these used 7.0 vCPU-hours."]}}